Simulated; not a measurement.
{"formula": "Zn3(PO4)2", "space_group": "C2/c", "property": "electric field gradients and quadrupole couplings", "method": {"name": "r²SCAN", "program": "dft", "known_error": "In our tests on 74 crystals, 83 quadrupole couplings of various elements lay typically 10% from the measured ones, and within 25% four times in five, though small ones can be far off."}, "notes": ["The gradients are for atoms at rest. Vzz is the tensor's principal value of largest size. A coupling is the size of eQVzz/h, for the isotope's tabulated quadrupole moment Q (Stone, IAEA, INDC(NDS)-0833, 2021). A site's number counts its element's sites in the structure's order.", "The remaining notes are on the crystal's structure and ground state.", "The gap in r²SCAN is typically 20 to 30% too narrow, by our tests."], "caution": "Some of these results are doubtful; see the notes after them.", "structure": {"cell": {"a": 8.195, "b": 5.648, "c": 14.967, "beta": 105.08}, "sites": [["Zn", "4e", 0, 0.248, 0.25], ["Zn", "8f", 0.2322, 0.4456, 0.9323], ["P", "8f", 0.1597, 0.4296, 0.6285], ["O", "8f", 0.0073, 0.4707, 0.3541], ["O", "8f", 0.1193, 0.1943, 0.5777], ["O", "8f", 0.2089, 0.0814, 0.2789], ["O", "8f", 0.217, 0.3929, 0.0628]], "relaxed_in": "r²SCAN", "starting_structure": "a measured one from the Crystallography Open Database"}, "values": {"sites": {"Zn1": {"Vzz_1e21_V_per_m2": -4.67, "asymmetry": 0.72, "Vzz_axis": "at 30° to its shortest bond (to O)", "isotope": "67Zn", "quadrupole_coupling_size_MHz": 13.8, "highest_NQR_line_MHz": 3.82}, "Zn2": {"Vzz_1e21_V_per_m2": -5.39, "asymmetry": 0.95, "Vzz_axis": "at 20° to its shortest bond (to O)", "isotope": "67Zn", "quadrupole_coupling_size_MHz": 15.9, "highest_NQR_line_MHz": 4.24}, "P": {"Vzz_1e21_V_per_m2": 1.96, "asymmetry": 0.83}, "O1": {"Vzz_1e21_V_per_m2": -9.02, "asymmetry": 1.0, "isotope": "17O", "quadrupole_coupling_size_MHz": 5.59, "highest_NQR_line_MHz": 1.48}, "O2": {"Vzz_1e21_V_per_m2": 9.78, "asymmetry": 0.44, "isotope": "17O", "quadrupole_coupling_size_MHz": 6.05, "highest_NQR_line_MHz": 1.75}, "O3": {"Vzz_1e21_V_per_m2": 9.67, "asymmetry": 0.54, "isotope": "17O", "quadrupole_coupling_size_MHz": 5.99, "highest_NQR_line_MHz": 1.71}, "O4": {"Vzz_1e21_V_per_m2": 9.39, "asymmetry": 0.86, "isotope": "17O", "quadrupole_coupling_size_MHz": 5.81, "highest_NQR_line_MHz": 1.57}}}, "ground_state": {"method": "r²SCAN", "program": "dft", "energy_above_hull_meV_per_atom": 0, "magnetic_order": "none"}, "notes_on_the_results": {"notes": ["Where the asymmetry is near 1, Vzz's sign and axis say little."]}, "run_times": {"this_property": ["r²SCAN single point with electric field gradients (26 atoms, 120 k-points): 14 s on 16 vCPUs (AMD EPYC)."]}}